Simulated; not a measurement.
{"formula": "Hf2ZrFe", "space_group": "Cmcm", "property": "magnetic ground state among collinear orders", "method": {"name": "r²SCAN", "program": "dft", "known_error": "On metals of V to Ni other than oxides and halides in our tests, it told rightly whether a magnet has a net moment or is an antiferromagnet in 82 of 96, made strong magnets' net moments 14% too large on average, and gave moments to 13 of 22 that have no magnetic order. Its competing phases and elements may have used any of our builds. Put on one zero, their energies agreed within 0.13 meV per atom in nine of ten, but about one magnetic run in fifty ended in another state."}, "notes": ["The moments are spins alone, and a site's is that within a sphere whose radius is about 0.4 of its atom's shortest bond.", "The values with spin–orbit coupling rest on a further run, with no atom moved and the spins started along c. All the others leave it out.", "r²SCAN puts the magnetic metals Cr, Fe and Co too low in energy beside many of their compounds, so one that has been made can seem unstable, most of all where that element is among its competing phases.", "Plain r²SCAN's moments in the antiferromagnetic metals that we tested were about right where the measured ones are large, but 1 to 2 μB too high where those are about 2 μB or less. Plain r²SCAN also gives moments, small or large, to many metals that have no magnetic order."], "caution": "Some of these results are doubtful; see the notes after them.", "values": {"magnetic_order": "antiferromagnetic", "kind_of_order_is_decided_in_this_method": false, "net_moment_μB_per_formula_unit": 0.0, "site_moments_μB": {"Hf": [0.15, -0.15], "Zr": [0.06, -0.06], "Fe": [1.64, -1.64]}, "with_spin_orbit": {"sizes_of_spin_moments_μB": {"Fe": 1.64}}, "without_it_on_the_same_k_points": {"sizes_of_spin_moments_μB": {"Fe": 1.64}}, "list_of_orders": [{"order": "parallel spins", "energy_meV_per_magnetic_atom": 0}, {"order": "the ground state's order (spins opposed in none of the Fe–Fe pairs at 3.29 Å, all at 4.63 Å and all at 5.74 Å)", "energy_meV_per_magnetic_atom": 4.3}, {"order": "spins opposed in none of the Fe–Fe pairs at 3.29 Å, half at 4.63 Å and all at 5.74 Å", "energy_meV_per_magnetic_atom": 4.9}, {"order": "spins opposed in none of the Fe–Fe pairs at 3.29 Å, none at 4.63 Å and all at 5.74 Å", "energy_meV_per_magnetic_atom": 5.3}, {"order": "spins opposed in all of the Fe–Fe pairs at 3.29 Å, half at 4.63 Å and half at 5.74 Å", "energy_meV_per_magnetic_atom": 67}]}, "structure": {"cell": {"a": 3.307, "b": 11.078, "c": 8.589}, "sites": [["Hf", "8f", 0, 0.1385, 0.06], ["Zr", "4c", 0, 0.4362, 0.25], ["Fe", "4c", 0, 0.7433, 0.25]], "relaxed_in": "r²SCAN", "starting_structure": "a calculated one from the Alexandria database"}, "ground_state": {"method": "r²SCAN", "program": "dft", "energy_above_hull_meV_per_atom": 92}, "notes_on_the_results": {"notes": ["By their coarse meshes of k-points, the list's energies can be several meV off.", "The magnetic order is undecided, since the lowest states are too close to rank with confidence. One of them has a net moment of 1.0 μB per formula unit, and the values are for another. Spins are parallel out to 3.31 Å, and opposed in all of the Fe–Fe pairs at 4.60 Å and in all at 5.78 Å. The spins form alternating (011) layers, 3.4 Å apart.", "This is the lowest state found from 18 collinear starts. The list's distances and energies, per Fe, are from rougher runs with fewer k-points, on the structure relaxed from parallel spins. With the two compared states relaxed and with the full k-points, this state lies 1.7 meV per Fe below parallel spins. The list leaves out further states, from +8.7 up."]}}